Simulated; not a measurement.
{"formula": "K2TcBr5Cl", "space_group": "I4mm", "property": "magnetic ordering temperature, exchange couplings and magnons", "method": {"name": "r²SCAN+rVV10 fit to collinear orders' energies, with a classical Monte Carlo", "program": "The DFT code and UppASD 6.0.2", "known_error": "On insulators in our tests, it came within a quarter of the measured ordering temperature for 8 of 17, and was mostly too high."}, "notes": ["The couplings are from the energies of collinear orders, with the relaxed crystal held. 10 runs were made, in cells of up to 36 atoms. The k-meshes have 12 to 36 points.", "The Curie–Weiss temperature is much rougher than an ordering temperature, and can have the wrong sign where couplings compete.", "A coupling's neighbours are the number of such pairs that an atom of its first site has, on average.", "With the same couplings, quantum spins S would have mean-field and Curie–Weiss temperatures (S + 1)/S times as large as these classical ones.", "The remaining notes are on the crystal's structure and ground state.", "Without a U, the gap in r²SCAN+rVV10 of a compound with moments on an open d shell can be several times too narrow.", "r²SCAN+rVV10 can choose the wrong magnetic order, or give one to a crystal that really has none."], "caution": "Some of these results are doubtful; see the notes after them.", "structure": {"cell": {"a": 7.259, "c": 10.075}, "sites": [["K", "4b", 0, 0.5, 0], ["Tc", "2a", 0, 0, 0.2481], ["Br", "2a", 0, 0, 0.4963], ["Br", "8c", 0.245, 0.245, 0.2499], ["Cl", "2a", 0, 0, 0.0136]], "relaxed_in": "r²SCAN+rVV10", "starting_structure": "a calculated one from the Alexandria database"}, "values": {"neel_temperature_K": 12, "mean_field_temperature_K": 33, "curie_weiss_temperature_K": -89, "model_keeps_the_order": true, "magnon_bandwidth_meV": 10, "fastest_magnon_speed_km_per_s": 8.2, "mean_spins_with_what_they_induce_μB": {"Tc": 3.0}, "chief_couplings": [{"pair": "Tc–Tc", "distance_Å": 7.19, "neighbours": 8, "spins": "half opposed", "J_meV": -1.83}, {"pair": "Tc–Tc", "distance_Å": 7.26, "neighbours": 4, "spins": "opposed", "J_meV": -2.11}]}, "ground_state": {"method": "r²SCAN+rVV10", "program": "dft", "energy_above_hull_meV_per_atom": 8, "magnetic_order": "antiferromagnetic"}, "notes_on_the_results": {"notes": ["They are fitted to E = −Σ J e·e over pairs of unit vectors, so a positive J favours parallel spins. There are 2 couplings, out to 7.3 Å, which take in those of longer bonds. The fit misses the energies by 0.07 meV per spin, where those energies span 16 meV per spin.", "All of one atom's couplings add up to: Tc +8.43 meV. In such a sum each counts as positive where it favours this order. In the model, parallel spins lie 16 meV per spin above this order, with the structure held.", "In the model this order is stable against every small turn, so no spiral, canting or other order lies lower.", "In one direction its order has next to no stiffness, since its layers or chains are hardly coupled or since couplings cancel, and a lone layer or chain of such spins never quite orders. So the Monte Carlo's figure is only an estimate: the temperature at which the order spreads across the finite sample that was simulated, or across one of its layers. Whether and where the real crystal orders would depend on its anisotropy and on quantum fluctuations, which are left out. Couplings that oppose this order cancel 46% of those that favour it. The Monte Carlo's figure is sensitive to errors in that share.", "The magnons are from linear spin-wave theory without anisotropy. The long waves' speed in the slowest direction couldn't be settled."]}, "run_times": {"this_property": ["r²SCAN+rVV10 single point, 8 runs (spin-polarised): from 5 s (18 atoms, 32 k-points) to 42 s (36 atoms, 12 k-points) on 16 vCPUs, summing to 2.5 min.", "r²SCAN+rVV10 single point, 2 runs (18 atoms, 36 k-points, spin-polarised): 36 to 45 s each on 4 vCPUs (Intel Xeon).", "UppASD, classical Heisenberg Monte Carlo temperature scan with the model's ground state and spin waves (2 spins and 12 couplings per cell, supercells of some thousands of spins): 18 s on 16 vCPUs (AMD EPYC).", "Together these used 50 vCPU-minutes."]}}